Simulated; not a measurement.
{"formula": "C12H10Cl2CsN2O4", "space_group": "P-1", "property": "relaxed structure and formation energy", "method": {"name": "r²SCAN+rVV10", "program": "dft", "known_error": "On molecular and organic crystals with hydrogen in our tests, none with a Hubbard U, it put 14 formation energies 0.1 eV per atom below their measured enthalpies, and made volumes 5% too small, on average. Its competing phases and elements may have used one too. Put on one zero, their energies agreed within 0.13 meV per atom in nine of ten, but about one magnetic run in fifty ended in another state."}, "notes": ["The hull is built from a list of measured and predicted phases of these elements, in the same method. Most of those were relaxed by a learned potential and then loosely by DFT, which in a few left the potential's cell as it was.", "The formation energy leaves out zero-point energy, which matters with so much hydrogen.", "An organic compound can lie far above the hull and still keep, since its bonds change only over high barriers.", "The groups are judged by their atoms' distances, and leave out bonds to metals.", "A label such as C1 counts that element's sites, in the structure's order.", "Our list of phases has no other structure of this formula, so none was compared."], "caution": "Some of these results are doubtful; see the notes after them.", "structure": {"cell": {"a": 5.947, "b": 10.595, "c": 12.365, "alpha": 108.86, "beta": 92.58, "gamma": 90.78}, "sites": [["Cs", "2i", 0.252, 0.4687, 0.1254], ["C", "2i", 0.2289, 0.0425, 0.9828], ["C", "2i", 0.21, 0.6124, 0.4448], ["C", "2i", 0.2315, 0.9269, 0.879], ["C", "2i", 0.2453, 0.014, 0.0899], ["C", "2i", 0.2417, 0.7995, 0.8825], ["C", "2i", 0.2551, 0.1266, 0.1902], ["C", "2i", 0.2566, 0.8848, 0.0939], ["C", "2i", 0.2579, 0.1625, 0.5456], ["C", "2i", 0.2572, 0.7701, 0.9903], ["C", "2i", 0.2702, 0.8605, 0.1998], ["C", "2i", 0.3885, 0.7226, 0.4922], ["C", "2i", 0.4221, 0.2792, 0.5841], ["O", "2i", 0.1841, 0.3475, 0.8607], ["O", "2i", 0.2158, 0.159, 0.9807], ["O", "2i", 0.275, 0.6546, -0.0076], ["O", "2i", 0.4001, 0.3721, 0.6725], ["N", "2i", 0.2614, 0.2211, 0.2703], ["N", "2i", 0.2791, 0.8421, 0.2872], ["H", "2i", 0.088, 0.6164, 0.5091], ["H", "2i", 0.1178, 0.624, 0.3703], ["H", "2i", 0.1207, 0.1752, 0.6034], ["H", "2i", 0.1917, 0.1493, 0.4585], ["H", "2i", 0.2015, 0.2588, 0.8657], ["H", "2i", 0.2504, 0.3475, 0.7899], ["H", "2i", 0.2836, 0.5138, 0.4195], ["H", "2i", 0.3147, 0.8211, 0.5125], ["H", "2i", 0.3474, 0.0718, 0.5418], ["H", "2i", 0.4664, 0.7203, 0.5736], ["Cl", "2i", 0.2265, 0.9627, 0.7536], ["Cl", "2i", 0.2422, 0.6634, 0.7618]], "relaxed_in": "r²SCAN+rVV10", "before_relaxation": {"source": "a measured one from the Crystallography Open Database", "space_group": "P-1", "cell": {"a": 6.108, "b": 10.64, "c": 12.546, "alpha": 109.25, "beta": 92.15, "gamma": 90.44}, "sites": [["Cs", "2i", 0.2486, 0.469, 0.1235], ["C", "2i", 0.2197, 0.0474, 0.9864], ["C", "2i", 0.2249, 0.606, 0.4478], ["C", "2i", 0.2291, 0.9289, 0.8847], ["C", "2i", 0.241, 0.0211, 0.093], ["C", "2i", 0.2456, 0.8043, 0.8897], ["C", "2i", 0.2495, 0.1399, 0.196], ["C", "2i", 0.2585, 0.8928, 0.0981], ["C", "2i", 0.2631, 0.1678, 0.5472], ["C", "2i", 0.2643, 0.776, 0.997], ["C", "2i", 0.2778, 0.87, 0.2075], ["C", "2i", 0.393, 0.7173, 0.4929], ["C", "2i", 0.4252, 0.2831, 0.5853], ["O", "2i", 0.1688, 0.3487, 0.8592], ["O", "2i", 0.1991, 0.1625, 0.9831], ["O", "2i", 0.2904, 0.6624, 0.0001], ["O", "2i", 0.4124, 0.37, 0.6761], ["N", "2i", 0.2525, 0.229, 0.2683], ["N", "2i", 0.2838, 0.855, 0.2889], ["H", "2i", 0.1193, 0.612, 0.5039], ["H", "2i", 0.1522, 0.6131, 0.3809], ["H", "2i", 0.1591, 0.1769, 0.6046], ["H", "2i", 0.1875, 0.1673, 0.4785], ["H", "2i", 0.19, 0.27, 0.878], ["H", "2i", 0.238, 0.336, 0.791], ["H", "2i", 0.2963, 0.5219, 0.4298], ["H", "2i", 0.3186, 0.8015, 0.5101], ["H", "2i", 0.3394, 0.0859, 0.5341], ["H", "2i", 0.4577, 0.7125, 0.5632], ["Cl", "2i", 0.2246, 0.9606, 0.7582], ["Cl", "2i", 0.2527, 0.6656, 0.77]]}}, "values": {"formation_energy_eV_per_atom": -0.345, "energy_above_hull_meV_per_atom": 339, "cohesive_energy_eV_per_atom": 4.87, "band_gap_eV": 0.52, "gap_is_direct": true, "least_direct_gap_eV": 0.52, "density_g_per_cm3": 2.03, "volume_Å3_per_atom": 11.87, "magnetic_order": "none", "covalent_groups_of_non_metals_per_formula_unit": {"C8Cl2N2O2": 1, "C4H8O": 1, "H2O": 1}, "dimensions_of_bonding": 2, "is_polar": false, "nearest_neighbours_Å": {"O–H": 0.97, "C–H": 1.09, "C–N": 1.16, "C–O": 1.22, "C–C": 1.37, "C–Cl": 1.71, "Cs–O": 2.95}, "neighbours": {"Cs": "7 O at 2.95 to 3.45 Å, 1 N at 3.62 Å, 2 Cl at 3.73 and 3.75 Å and 5 C at 3.77 to 3.96 Å [1 more N at 3.81 Å]", "C1, C9 and C12": "1 O at 1.22 to 1.25 Å and 2 C at 1.45 to 1.50 Å", "C2": "3 H at 1.09 Å, 1 C at 1.52 Å and 1 Cs at 3.77 Å", "C3 and C5": "2 C at 1.37 to 1.46 Å (122° apart) and 1 Cl at 1.71 Å", "C4 and C7": "3 C at 1.39 to 1.45 Å", "C6 and C10": "1 N at 1.16 Å and 1 C at 1.41 Å (N–C–C 178 to 179°)", "C8": "3 H at 1.09 Å and 1 C at 1.50 Å", "C11": "2 H at 1.09 and 1.10 Å (105° apart) and 2 C at 1.50 and 1.52 Å (C–C–C 115°)", "O1": "2 H at 0.97 and 0.98 Å (107° apart) and 2 Cs at 3.11 and 3.24 Å (Cs–O–Cs 88°)", "O2 and O4": "1 C at 1.22 to 1.25 Å and 1 Cs at 3.18 to 3.19 Å", "O3": "1 C at 1.24 Å and 3 Cs (1 at 2.95, 1 at 3.31 and 1 at 3.45 Å)", "N1": "1 C at 1.16 Å and 1 Cs at 3.62 Å", "N2": "1 C at 1.16 Å", "H1, H2, H3, H4, H7, H8, H9 and H10": "1 C at 1.09 to 1.10 Å", "H5": "1 O at 0.97 Å, facing 1 O at 2.03 Å (O–H···O 142°)", "H6": "1 O at 0.98 Å, facing 1 O at 1.82 Å (O–H···O 171°)", "Cl1": "1 C at 1.71 Å", "Cl2": "1 C at 1.71 Å and 2 Cs at 3.73 and 3.75 Å"}, "lowest_mixture_of_other_formulas": [{"formula": "C", "share_of_atoms": 0.347}, {"formula": "NH4HCO3", "space_group": "Pccn", "share_of_atoms": 0.323, "formation_energy_eV_per_atom": -0.965, "structure_is_from": "the Materials Project"}, {"formula": "NH4Cl", "space_group": "P-43m", "share_of_atoms": 0.194, "formation_energy_eV_per_atom": -0.706, "structure_is_from": "the Materials Project"}, {"formula": "CsCl", "space_group": "Pm-3m", "share_of_atoms": 0.065, "formation_energy_eV_per_atom": -2.341, "structure_is_from": "the Materials Project"}, {"formula": "H2O", "space_group": "R-3", "share_of_atoms": 0.048, "formation_energy_eV_per_atom": -1.067, "structure_is_from": "the Materials Project"}, {"formula": "CO2", "space_group": "Pa-3", "share_of_atoms": 0.024, "formation_energy_eV_per_atom": -1.384, "structure_is_from": "the Materials Project"}], "energy_above_that_mixture_meV_per_atom": 339}, "measured": ["Measured at 100 K: a = 6.108 Å, b = 10.640 Å, c = 12.546 Å, α = 109.25°, β = 92.15° and γ = 90.44° (CrystEngComm, 2017; COD 7227821). The relaxed volume is 4.3% smaller. In the measured cell, the relaxed fractional coordinates put every atom but H within 0.15 Å of its measured place, and every H within 0.29 Å. A measured place of H is often rough, above all where it was found with X-rays, which hardly see H and put it too near the atom that it is bonded to. One C atom's nearest N in the measured crystal lies at 1.07 Å, and in the relaxed one those two lie 1.16 Å apart. Either the calculation or the measurement may be at fault, since published coordinates are often much less sure than the cell."], "notes_on_the_results": {"notes": ["DFT reaches this structure both by itself and after a learned potential has taken the relaxation's first steps. No distortion of lower symmetry was looked for, except any that an order of spins or orbitals brings, so the crystal may be unstable against one.", "With a gap as narrow as this crystal's, r²SCAN+rVV10 can put the wrong valley lowest, as it does in Ge.", "The strongest bonds, judged by their lengths, form layers, and the shortest contact between those is N–H at 2.38 Å. Between atoms other than H it is C–N at 3.41 Å.", "The formation energy is relative to bcc Cs, graphite, O₂ molecules, N₂ molecules, H₂ molecules and Cl₂ molecules.", "No moments survive from a start with parallel spins.", "The band gap is direct, at the zone-boundary point k = (0.5, 0, −0.5). The valence bands are as high at the zone-boundary point k = (0.5, −0.5, 0), to within 0.01 eV. Here k is in the reciprocal axes of the conventional cell.", "At its size, the gap in r²SCAN+rVV10 is typically 20 to 40% too narrow, by our tests, and can be under half the real one."]}, "run_times": {"relaxation_and_ground_state": ["The learned potential PET-MAD, first guess at the structure, which DFT may not use (62 atoms): 31 s on 4 vCPUs (Intel Xeon).", "r²SCAN+rVV10 single point, 2 runs (62 atoms, spin-polarised): 20 s (12 k-points) and 24 s (16 k-points) on 16 vCPUs (AMD EPYC).", "r²SCAN+rVV10 relaxation, 7 runs (62 atoms): from 27 s (16 k-points, 6 steps) to 3.5 min (24 k-points, spin-polarised, 20 steps) on 16 vCPUs (AMD EPYC), summing to 11 min.", "r²SCAN+rVV10 single point with band energies, 2 runs (62 atoms, 36 k-points): 35 s (bands at 58 k-points) and 48 s (bands at 112 k-points) on 16 vCPUs (AMD EPYC).", "Together these used 3.5 vCPU-hours."]}}